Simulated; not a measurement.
{"formula": "FeVSe2", "space_group": "P2_1/c", "property": "Bader charges", "method": {"name": "r²SCAN+rVV10, with Bader's analysis of the density", "program": "our DFT code", "known_error": "In our tests on over 100 crystals, our DFT code's and VASP's mean charges of an element differed by 0.01 e in the median, and by about 0.3 e at most, in perchlorates, where our DFT code's match a calculation with all the electrons."}, "notes": ["A Bader charge is not an oxidation state: in a salt it's usually smaller, and in an alloy it also counts how the atoms share the space.", "Our own script averages the atoms' charges, and gives any maximum of the density on a bond between two like atoms of a non-metal or metalloid to those atoms.", "The remaining notes are on the crystal's structure and ground state.", "r²SCAN's large moments can open a gap in a chalcogenide or pnictide of Fe, Co or Ni that is really a metal, as FeSe is, though a real gap may also be over twice as wide.", "r²SCAN+rVV10 can choose the wrong magnetic order, or give one to a crystal that really has none.", "r²SCAN puts the magnetic metals Cr, Fe and Co too low in energy beside many of their compounds, so this crystal's energy above the hull may be too high."], "caution": "The crystal's structure or ground state is in some doubt; see the notes after the results.", "structure": {"cell": {"a": 7.512, "b": 6.078, "c": 7.897, "beta": 118.32}, "sites": [["Fe", "4e", 0.132, 0.1272, 0.0662], ["V", "4e", 0.026, 0.5421, 0.819], ["Se", "4e", 0.2106, 0.733, 0.1443], ["Se", "4e", 0.3051, 0.2457, 0.3954]], "relaxed_in": "r²SCAN+rVV10", "starting_structure": "a guess, made by putting other elements into a known structure and scaling its cell"}, "values": {"mean_charges_e": {"Fe": 0.51, "V": 1.19, "Se": -0.85}, "mean_basin_volumes_Å3": {"Fe": 11.9, "V": 10.9, "Se": 28.3}}, "ground_state": {"method": "r²SCAN+rVV10", "program": "our DFT code", "energy_above_hull_meV_per_atom": 81, "magnetic_order": "antiferromagnetic", "kind_of_order_is_decided_in_this_method": false}, "notes_on_the_results": {"notes": ["The remaining notes are on the crystal's structure and ground state.", "The magnetic order is undecided, since the lowest states are too close to rank with confidence."]}, "run_times": {"this_property": ["Our DFT code, r²SCAN+rVV10 single point with Bader charges (32 atoms, 60 k-points, spin-polarised): 3.1 min on 16 vCPUs (Intel Xeon)."]}}